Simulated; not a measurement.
{"formula": "BaPd2In", "space_group": "P6_3/mmc", "property": "electric field gradients and quadrupole couplings", "method": {"name": "r²SCAN", "program": "our DFT code", "known_error": "In our tests on 74 crystals, 83 quadrupole couplings of various elements lay typically 10% from the measured ones, and within 25% four times in five, though small ones can be far off."}, "notes": ["The gradients are for atoms at rest. Vzz is the tensor's principal value of largest size. A coupling is the size of eQVzz/h, for the isotope's tabulated quadrupole moment Q (Stone, IAEA, INDC(NDS)-0833, 2021).", "Spin–orbit coupling is left out, which can move the gradients at and beside In. In our tests it moved some heavy elements' by next to nothing, and Bi's in Bi₂Se₃ by over half.", "The gradient at Pd is what is left of large parts that cancel. In our repeats of gradients over 0.3 × 10²¹ V/m² that passed our other checks, our DFT code's and VASP's sizes differed by over a quarter at 3 of 36 sites of Pd and 12 of 55 of Pt."], "caution": "Some of these results are doubtful; see the notes after them.", "structure": {"cell": {"a": 4.664, "c": 11.061}, "sites": [["Ba", "2c", "1/3", "2/3", 0.25], ["Pd", "4f", "1/3", "2/3", 0.541], ["In", "2a", 0, 0, 0]], "relaxed_in": "r²SCAN", "starting_structure": "a calculated one from the Open Quantum Materials Database"}, "values": {"sites": {"Ba": {"Vzz_1e21_V_per_m2": -14.1, "asymmetry": 0.0, "isotope": "137Ba", "quadrupole_coupling_size_MHz": 80.3, "highest_NQR_line_MHz": 40.1}, "Pd": {"Vzz_1e21_V_per_m2": 9.07, "asymmetry": 0.0, "isotope": "105Pd", "quadrupole_coupling_size_MHz": 145, "highest_NQR_line_MHz": 43.4}, "In": {"Vzz_1e21_V_per_m2": 19.7, "asymmetry": 0.0, "Vzz_axis": "along c", "isotope": "115In", "quadrupole_coupling_size_MHz": 368, "highest_NQR_line_MHz": 61.3}}}, "ground_state": {"method": "r²SCAN", "program": "our DFT code", "energy_above_hull_meV_per_atom": 16, "magnetic_order": "none"}, "notes_on_the_results": {"notes": ["By Löwdin's projections, In's p orbital along the axis of Vzz holds 0.63 electrons, and the two across it 0.77 each on average. These counts move charge from anions to cations, so they compare only between sites with like neighbours, and to about 0.03 electron. In our tests an imbalance of under 0.2 electron followed the gradient poorly.", "At Ba and Pd, a coarser mesh of k-points may change the gradient by up to a quarter, or by 0.04 × 10²¹ V/m² where it is small.", "The remaining notes are on the crystal's structure and ground state.", "The crystal lies 16 meV per atom above another structure of this formula, one from OQMD in space group Pmmn."]}, "run_times": {"this_property": ["Our DFT code, r²SCAN single point with electric field gradients (8 atoms, 2,400 k-points): 19 s on 16 vCPUs (AMD EPYC).", "Our DFT code, r²SCAN single point with electric field gradients (8 atoms, 1,176 k-points): 42 s on 4 vCPUs (Intel Xeon).", "Our DFT code, r²SCAN single point (8 atoms, 605 k-points): 47 s on 4 vCPUs (Intel Xeon).", "Together these used 11 vCPU-minutes."]}}